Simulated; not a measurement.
{"formula": "C2H3ClCuN", "space_group": "Pnma", "property": "surface energy and band edges", "of": {"face": "(1 1 1)", "termination": "H (out of CuNH), with CH at 1.04 Å, H at 1.29 Å, CH2Cl at 1.58 Å, C at 1.99 Å, CuN (out of CuNH) at 2.17 Å and CCl at 2.45 Å beneath it as cut"}, "method": {"name": "r²SCAN+rVV10 on a slab", "program": "dft"}, "notes": ["The cut isn't flat, but goes round some atoms.", "The cut breaks 3.5 Cu–Cl (2.38 Å) bonds per nm², for the two new faces together.", "The slab is bare and stoichiometric. A learned potential (PET-OMat) chose its cut and starting positions, from which r²SCAN+rVV10 relaxed it, with its middle held.", "The remaining notes are on the crystal's structure and ground state.", "r²SCAN binds monovalent Cu in halides too weakly against divalent Cu and the metal, by 0.3 to 0.5 eV for each Cu atom in our tests against measurement. So it makes the real CuCl, CuBr and CuI unstable, and halides with less Cu too stable.", "r²SCAN+rVV10 puts Cu's and Ag's filled d levels too high, so such a compound's gap is typically 0.6 to 1.1 eV too narrow, and can close."], "caution": "Some of these results are doubtful; see the notes after them.", "structure": {"cell": {"a": 8.479, "b": 3.805, "c": 11.948}, "sites": [["Cu", "4c", 0.1189, 0.25, 0.0618], ["C", "4c", 0.1307, 0.25, 0.3564], ["C", "4c", 0.4653, 0.25, 0.1171], ["N", "4c", 0.3329, 0.25, 0.094], ["H", "4c", 0.2009, 0.25, 0.4331], ["H", "8d", 0.1606, 0.0195, 0.3067], ["Cl", "4c", 0.0231, 0.25, 0.874]], "relaxed_in": "r²SCAN+rVV10", "starting_structure": "a measured one from the Crystallography Open Database", "slab": {"atoms": 128, "thickness_A": 13.3, "surface_cell": {"a": 9.29, "b": 12.54, "gamma": 82.9}}}, "values": {"surface_energy_J_per_m2": null, "ionisation_energy_eV": null, "electron_affinity_eV": null}, "ground_state": {"method": "r²SCAN+rVV10", "program": "dft", "energy_above_hull_meV_per_atom": 254, "magnetic_order": "none"}, "notes_on_the_results": {"notes": ["More than 3.5 Å below the face, neighbouring atoms move 0.5 Å against each other as the slab relaxes, so it may no longer be a piece of this crystal. So its figures are unreliable, and none is given as a value.", "The remaining notes are on the crystal's structure and ground state.", "Its volume ends 8% smaller than in the measured structure from which it began. The calculation leaves out thermal and zero-point expansion."], "on_the_method": {"known_error": "None applies, since it gives no value."}}, "run_times": {"this_property": ["The learned potential PET-OMat, first guess at the structure, which DFT may not use (32 atoms): 11 s on 4 vCPUs (Intel Xeon).", "The learned potential PET-OMat, screening and relaxations of candidate slabs, 3 runs (at most 128 atoms): from 2.5 min (1 face) to 17 min (12 faces) on 16 vCPUs (Intel Xeon), summing to 26 min.", "r²SCAN+rVV10 relaxation in a fixed cell, 7 runs (cell with vacuum): from 15 s (32 atoms, 10 k-points, 6 steps) to 5.6 min (192 atoms, 4 k-points, 14 steps) on 16 vCPUs, summing to 11 min.", "r²SCAN+rVV10 single point, 8 runs: from 7 s (64 atoms, 18 k-points, cell with vacuum) to 2.2 min (192 atoms, 6 k-points, cell with vacuum) on 16 vCPUs, summing to 5.1 min.", "r²SCAN+rVV10 single point, 4 runs (32 atoms): from 19 s (8 k-points, cell with vacuum) to 33 s (42 k-points) on 4 vCPUs (Intel Xeon), summing to 1.8 min.", "r²SCAN+rVV10 single point with band energies, 3 runs (cell with vacuum): from 44 s (64 atoms, 18 k-points, bands at 26 k-points) to 3.2 min (192 atoms, 6 k-points, bands at 14 k-points) on 16 vCPUs (Intel Xeon), summing to 5.1 min.", "r²SCAN+rVV10 single point with band energies, 2 runs (32 atoms, bands at 1 k-point): 14 s (24 k-points) and 15 s (30 k-points) on 4 vCPUs (Intel Xeon).", "HSE06 single point with band energies (32 atoms, 30 k-points, bands at 3 k-points): 55 s on 16 vCPUs (Intel Xeon).", "HSE06 single point, 2 runs (32 atoms, 8 k-points, cell with vacuum): 47 to 64 s each on 16 vCPUs (Intel Xeon).", "Together these used 14 vCPU-hours.", "These runs were for 4 cuts of its faces together."]}}